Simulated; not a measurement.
{"formula": "La3RhSn2", "space_group": "Pnma", "property": "Bader charges", "method": {"name": "r²SCAN, with Bader's analysis of the density", "program": "our DFT code", "known_error": "In our tests on over 100 crystals, our DFT code's and VASP's mean charges of an element differed by 0.01 e in the median, and by about 0.3 e at most, in perchlorates, where our DFT code's match a calculation with all the electrons."}, "notes": ["Sites are numbered by element in the order of the structure's list, and are given only where an element's atoms differ by 0.05 e or more.", "A Bader charge is not an oxidation state: in a salt it's usually smaller, and in an alloy it also counts how the atoms share the space.", "Our own script averages the atoms' charges, and gives any maximum of the density on a bond between two like atoms of a non-metal or metalloid to those atoms.", "Electrons between the atoms, as in an electride, count as an atom's unless the density has a maximum there.", "The values leave out spin–orbit coupling."], "caution": "The crystal's structure or ground state is in some doubt; see the notes after the results.", "values": {"mean_charges_e": {"La": 1.36, "Rh": -1.29, "Sn": -1.39}, "charges_of_unlike_sites_e": {"Sn1": -1.57, "Sn2": -1.2}, "mean_basin_volumes_Å3": {"La": 25.9, "Rh": 25.8, "Sn": 38.5}}, "structure": {"cell": {"a": 12.971, "b": 4.693, "c": 11.86}, "sites": [["La", "4c", 0.0567, 0.25, 0.1256], ["La", "4c", 0.2385, 0.25, 0.7956], ["La", "4c", 0.3823, 0.25, 0.0477], ["Rh", "4c", 0.1209, 0.25, 0.3567], ["Sn", "4c", 0.3005, 0.25, 0.4953], ["Sn", "4c", 0.4949, 0.25, 0.8056]], "relaxed_in": "r²SCAN", "starting_structure": "a calculated one from the Alexandria database"}, "ground_state": {"method": "r²SCAN", "program": "our DFT code", "energy_above_hull_meV_per_atom": 0, "magnetic_order": "none"}, "notes_on_the_results": {"notes": ["The remaining notes are on the crystal's structure and ground state.", "The ground state's bands, in r²SCAN, touch or overlap only slightly, and that functional can close a real gap."]}, "run_times": {"this_property": ["Our DFT code, r²SCAN single point with Bader charges (24 atoms, 126 k-points): 39 s on 16 vCPUs (AMD EPYC)."]}}